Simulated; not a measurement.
{"formula": "Ba3SbP", "space_group": "Cmmm", "property": "refractive index and optical absorption", "method": {"name": "r²SCAN+rVV10 by independent particles, moved to HSE06's gap, without excitons, local fields, phonons or spin–orbit coupling", "program": "dft"}, "caution": "Some of these results are doubtful; see the notes after them.", "values": {"refractive_index_at_589_nm": null, "onset_of_direct_absorption_at_1_per_μm_eV": null}, "structure": {"cell": {"a": 10.999, "b": 16.091, "c": 4.676}, "sites": [["Ba", "4i", 0, 0.3442, 0], ["Ba", "8q", 0.1899, 0.1176, 0.5], ["Sb", "2a", 0, 0, 0], ["Sb", "2c", 0.5, 0, 0.5], ["P", "4e", 0.25, 0.25, 0]], "relaxed_in": "r²SCAN+rVV10", "starting_structure": "a calculated one from the Alexandria database"}, "ground_state": {"method": "r²SCAN+rVV10", "program": "dft", "energy_above_hull_meV_per_atom": 86, "magnetic_order": "none"}, "notes_on_the_results": {"notes": ["The unshifted direct gap is under 0.15 eV. The dipoles grow as one over that gap, and a shift doesn't shrink them, so the absorption near the edge can be far too high. So none of the figures in these notes is given as a value.", "Optical spectrum by independent particles, in the DFT code with r²SCAN+rVV10, without excitons, local fields, phonons or spin–orbit coupling. Every transition is moved up by 0.26 eV, which makes the least direct gap 0.34 eV, as in HSE06. That is also its band gap.", "The transition across r²SCAN+rVV10's least direct gap, at Γ, is weak: its Kane energy 2|p|²/m is 0.55 eV, as a mean over polarisations (0.00 along a, 0.00 along b and 1.7 along c). The first one at that point whose mean Kane energy is 1 eV or more lies 0.89 eV higher.", "Averaged over polarisations, absorption reaches 1 per μm (10⁴ cm⁻¹) at 0.34 eV, which is at the band gap of 0.34 eV, and 10 per μm at 1.69 eV. At 589 nm (2.10 eV) it is 17 per μm.", "Some polarisation reaches 1 per μm at 0.34 eV, and at 1.22 eV all of them do, a spread of 0.88 eV. By axis, it is first reached at 1.18 eV along a, 1.22 eV along b and 0.34 eV along c.", "Up to 7 eV, the mean ε₂, smoothed by 0.1 eV, has peaks of 2.9 at 0.5 eV and 10 at 3.0 eV.", "With the ions held, the mean permittivity is 10.09 in the static limit, for a long-wave index of 3.18 and a birefringence of 0.779. At 589 nm the mean refractive index is 3.12 (3.07 along a, 3.32 along b and 2.95 along c), with a birefringence of 0.369. That photon's energy lies above the direct gap, so the index there is the real part of a complex one, and can change fast with the wavelength. The mean index rises by 0.0259 from 656 to 486 nm, for an Abbe number of 81.6, which doesn't count, since the crystal absorbs at or near those wavelengths.", "Sunlight (AM1.5G) offers 68.0 mA/cm² above the band gap of 0.34 eV, of which a film 500 nm thick on a mirror, with no reflection at its front, absorbs 62.9. With only the radiative loss of a perfect absorber with that gap, the film's efficiency would be 6.3%.", "The shift exceeds the gap that it corrects, so the strength of the absorption near the edge is uncertain. If p, d or f levels of Sb form a band edge, spin–orbit coupling mixes them, which can brighten a weak or forbidden transition, though not one that parity forbids, and can shrink the spread between polarisations.", "The remaining notes are on the crystal's structure and ground state.", "Another structure of this formula, one from Alexandria in space group P2_1/c, lies 56 meV per atom below the crystal.", "In r²SCAN+rVV10, a gap as narrow as this crystal's is often half the real one, or less."], "on_the_method": {"known_error": "Our tests don't cover a spectrum that fails its checks."}}, "run_times": {"this_property": ["HSE06 single point with band energies, 2 runs (10 atoms, 54 k-points): 18 s (bands at 4 k-points) and 27 s (bands at 5 k-points) on 32 vCPUs.", "r²SCAN+rVV10 single point with independent-particle optics (10 atoms, 144 k-points, 72-point k-mesh for the optics, 149 bands, k·p interpolation between the k-points): 1.7 min on 4 vCPUs (Intel Xeon).", "r²SCAN+rVV10 single point with independent-particle optics (10 atoms, 144 k-points, 1 k-point for the optics, 45 empty bands): 30 s on 4 vCPUs (AMD EPYC).", "Together these used 33 vCPU-minutes."]}}